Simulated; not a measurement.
{"formula": "CsRbEu2Sb2", "space_group": "P4mm", "property": "band gap", "method": {"name": "HSE06, without phonons or spin–orbit coupling", "program": "our DFT code", "known_error": "In our tests on three rock-salt chalcogenides of divalent europium, HSE06's gap was 1 to 1.5 eV narrower than the measured one, and we have no test on its other compounds."}, "notes": ["With divalent europium this gap depends on the code: VASP's is usually about 0.3 eV narrower than our DFT code's.", "HSE06 with spin–orbit coupling isn't set up here for magnets.", "Spin–orbit coupling, which is left out, may change this gap.", "The remaining notes are on the crystal's structure and ground state.", "r²SCAN can make the volume of a compound of divalent Eu 5% too small.", "r²SCAN puts europium's filled 4f states too high, so the real gap may be much wider than r²SCAN's.", "r²SCAN+rVV10 can choose the wrong magnetic order, or give one to a crystal that really has none."], "caution": "The crystal's structure or ground state is in some doubt; see the notes after the results.", "values": {"band_gap_eV": 1.48, "gap_type": "direct", "valence_top_at": "M", "conduction_bottom_at": "M", "least_direct_gap_eV": 1.48, "band_gap_with_spin_orbit_eV": null}, "structure": {"cell": {"a": 5.513, "c": 8.698}, "sites": [["Cs", "1a", 0, 0, 0], ["Rb", "1b", 0.5, 0.5, 0.2641], ["Eu", "2c", 0.5, 0, 0.6326], ["Sb", "1a", 0, 0, 0.434], ["Sb", "1b", 0.5, 0.5, 0.833]], "relaxed_in": "r²SCAN+rVV10", "starting_structure": "a calculated one from the Open Quantum Materials Database"}, "ground_state": {"method": "r²SCAN+rVV10", "program": "our DFT code", "energy_above_hull_meV_per_atom": 19, "band_gap_eV": 0.22, "band_gap_with_spin_orbit_eV": 0.0, "magnetic_order": "ferromagnetic", "kind_of_order_is_decided_in_this_method": false}, "notes_on_the_results": {"notes": ["Both edges belong to the majority spin.", "The remaining notes are on the crystal's structure and ground state.", "The magnetic order is undecided, since the lowest states are too close to rank with confidence.", "The gap depends on the order: in r²SCAN+rVV10 and on the same k-points, another state, with opposed spins and no net moment, has a gap that is 0.09 eV wider."]}, "run_times": {"this_property": ["Our DFT code, HSE06 single point with band energies (6 atoms, 32 k-points, bands at 2 k-points, spin-polarised): 54 s on 16 vCPUs (Intel Xeon)."]}}